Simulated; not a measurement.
{"formula": "Cu2InAlTe4", "space_group": "I-42m", "property": "point defect", "of": {"defect": "Ni on Cu's site"}, "method": {"name": "DD-RSH-CAM supercell at one k-point, with the atoms held where r²SCAN+rVV10 left them after a search in PBEsol, and corrected for its size", "program": "VASP 6.6.1, with our DFT code for the band gap and the permittivities, and pydefect 0.10.1 for the correction", "known_error": "Only four levels of V to Ni in semiconductors were checked, which were 0.5 eV from measured ones on average and up to 1.2."}, "notes": ["Charges from +3 to −1 were calculated, in a supercell of 48 atoms whose images lie 11.4 Å apart. There, at one mean-value k-point, away from Γ, VASP relaxed 22 defect structures with PBEsol, and then, with r²SCAN+rVV10, the best at each charge that the defect held. A relaxation stops, often at its first step in the second functional, once it is predicted to gain under 4 meV more in the first or 8 meV in the second, and that gain is counted. One that runs out of steps may have up to 50 meV left. The size correction (after Kumagai and Oba) uses a static permittivity of 11.5 to 12.0 by axis.", "Where Ni has a partly filled d or f shell, its levels are less sure, since its structures and spins come from semilocal functionals, and a hybrid too can misplace such a shell.", "Only the nearest neighbours are listed, so longer bonds may be left out.", "The remaining notes are on the crystal's structure and ground state.", "r²SCAN+rVV10 puts Cu's and Ag's filled d levels too high, so such a compound's gap is typically 0.6 to 1.1 eV too narrow, and can close.", "With spin–orbit coupling a gap in r²SCAN+rVV10 is usually too narrow, so it needn't be nearer the real one than the gap without."], "caution": "Some of these results are doubtful; see the notes after them.", "structure": {"cell": {"a": 6.1, "c": 12.197}, "sites": [["Cu", "4d", 0, 0.5, 0.25], ["In", "2a", 0, 0, 0], ["Al", "2b", 0, 0, 0.5], ["Te", "8i", 0.2372, 0.2372, 0.3638]], "relaxed_in": "r²SCAN+rVV10", "starting_structure": "a calculated one from the Alexandria database"}, "values": {"host_band_gap_eV": 1.48, "stable_charges": [1, 0], "transition_levels": [{"charges": "+1/0", "above_valence_band_eV": 0.98, "below_conduction_band_eV": 0.49}]}, "ground_state": {"method": "r²SCAN+rVV10", "program": "our DFT code", "energy_above_hull_meV_per_atom": 3, "magnetic_order": "none"}, "notes_on_the_results": {"notes": ["VASP then ran DD-RSH-CAM on four of the defect's structures and on the perfect cell, with the atoms held. Those are the states that were stable in r²SCAN or might become so, with any other spin that lay lowest in PBEsol but that neither of the two could hold, and the hybrid hasn't tested any other charge. The valence-band top is the perfect cell's highest level, moved by r²SCAN's step from its k-point to the true top, and the gap of 1.5 eV is DD-RSH-CAM's by our DFT code. These values leave out spin–orbit coupling, which narrows the ground state's gap by 0.16 eV. DD-RSH-CAM's share of exact exchange falls from 100% at short range to 10% at long range, which is the inverse of the crystal's electronic permittivity, and is half way between at 0.4 Å. In our tests DD-RSH-CAM gives Cu₂O its measured gap, but makes those of CuCl, CuBr and CuI 0.5 to 0.8 eV too wide.", "As the Fermi level rises through the gap, the defect's charge goes from +1 to 0. (+1/0) lies 0.98 eV above the valence-band top and 0.49 eV below the conduction-band bottom. No negative state was found to be stable in the gap.", "Counting from the valence-band top, the study from r²SCAN+rVV10's energies, in HSE06's gap of 1.2 eV, has (+1/0) at 0.41 eV; (0/−1) at 1.10 eV. That puts (+1/0) 0.78 eV and (0/−1) 0.09 eV below HSE06's conduction-band bottom.", "At a charge of +1, with two unpaired electrons and 95% of the atoms' spin on one Ni, it has 4 Te at 2.55 Å, where Cu had 4 Te at 2.57 Å. At a charge of 0, with one unpaired electron and 98% of the atoms' spin on one Ni, it has 4 Te at 2.53 Å, where Cu had 4 Te at 2.57 Å.", "In DD-RSH-CAM some of the charge is in a band at a charge of +2, so that state is left out.", "At a charge of +1, DD-RSH-CAM leaves a force of 0.7 eV/Å, net of any in the perfect cell, on an atom, so that state might gain up to some tenths of an eV by relaxing."]}, "run_times": {"this_property": ["Our DFT code, r²SCAN DFPT permittivity and Born charges with their ground state (8 atoms, 200 k-points, further k-points of its own for the field's response): 61 s on 16 vCPUs (AMD EPYC).", "Our DFT code, RPA@r²SCAN dielectric matrix at one q-point with its ground state (8 atoms, 4 k-points, 947 empty bands, 150 eV screening cutoff): 28 s on 16 vCPUs (AMD EPYC).", "Our DFT code, DD-RSH-CAM single point (8 atoms, 75 k-points): 55 s on 16 vCPUs (AMD EPYC).", "Our DFT code, DD-RSH-CAM's screened stand-in single point with band energies (8 atoms, 75 k-points, bands at 2 k-points): 86 s on 16 vCPUs (AMD EPYC).", "Our DFT code, r²SCAN single point, 2 runs (8 atoms): 9 s (75 k-points) and 13 s (200 k-points) on 4 vCPUs (AMD EPYC).", "Our DFT code, r²SCAN single point with band energies, 3 runs (8 atoms): from 9 s (5×5×5 k-mesh, bands at 7 k-points) to 28 s (5×5×5 k-mesh, bands at 70 k-points) on 4 vCPUs, summing to 46 s.", "Our DFT code, HSE06 single point with band energies (8 atoms, 75 k-points, bands at 2 k-points): 67 s on 16 vCPUs (AMD EPYC).", "Our DFT code, r²SCAN DFPT Γ-point phonons, permittivity and Born charges with their ground state (8 atoms, 200 k-points, further k-points of its own for the field's response): 75 s on 16 vCPUs (AMD EPYC).", "pydefect, finite-size charge corrections, 27 runs: 1 to 4 s each on 4 vCPUs, summing to 72 s.", "Its runs, timed or not, include those on the perfect crystal, and the semilocal search for the defect's structures."]}}